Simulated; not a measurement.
{"formula": "Ag4AuZn8", "space_group": "Pmm2", "property": "plasma frequency and Fermi velocity", "method": {"name": "r²SCAN", "program": "The DFT code and BoltzTraP2 26.3.1", "known_error": "In our tests on 28 metals, its plasma frequencies missed the measured ones by 13% in the median and were mostly too high, most of all in the magnets Fe and FeSn, at 1.7 and 2.6 times the measured."}, "notes": ["BoltzTraP2 interpolated the bands from 1232 irreducible k-points. The sums over the Fermi surface are at 300 K, without spin–orbit coupling. The plasma frequency is Drude's, unscreened. All electrons are taken to have one mean free path λ, which isn't calculated. Correlations that make electrons heavier are left out."], "caution": "The crystal's structure or ground state is in some doubt; see the notes after the results.", "structure": {"cell": {"a": 2.988, "b": 4.341, "c": 15.594}, "sites": [["Ag", "1a", 0, 0, 0], ["Ag", "1b", 0, 0.5, 0.1367], ["Ag", "1c", 0.5, 0, 0.4128], ["Ag", "1d", 0.5, 0.5, 0.623], ["Au", "1a", 0, 0, 0.7169], ["Zn", "1a", 0, 0, 0.2722], ["Zn", "1a", 0, 0, 0.5558], ["Zn", "1b", 0, 0.5, 0.4582], ["Zn", "1b", 0, 0.5, 0.8165], ["Zn", "1c", 0.5, 0, 0.1398], ["Zn", "1c", 0.5, 0, 0.856], ["Zn", "1d", 0.5, 0.5, -0.0333], ["Zn", "1d", 0.5, 0.5, 0.295]], "relaxed_in": "r²SCAN", "starting_structure": "a calculated one from the Alexandria database"}, "values": {"plasma_frequency_eV": 6.46, "rms_fermi_velocity_1e5_m_per_s": 11.0, "resistivity_times_mean_free_path_1e-16_ohm_m2": 13.6, "lowest_plasma_frequency_eV": 5.48, "highest_plasma_frequency_eV": 7.51, "resistivity_times_mean_free_path_along_best_axis_1e-16_ohm_m2": 10.8, "resistivity_times_mean_free_path_along_worst_axis_1e-16_ohm_m2": 18.2}, "ground_state": {"method": "r²SCAN", "program": "dft", "energy_above_hull_meV_per_atom": 63, "magnetic_order": "none"}, "notes_on_the_results": {"notes": ["The plasma frequency is 7.51 eV along b, 6.23 along a and 5.48 along c, with a root mean square of 6.46. On their own k-mesh, these sums have 0.21 states per eV and atom at the Fermi level.", "The resistivity times λ is 10.8 × 10⁻¹⁶ Ω m² along b, 13.8 along a and 18.2 along c, with a harmonic mean of 13.6.", "The remaining notes are on the crystal's structure and ground state.", "The crystal's relaxation moved far from the starting structure."]}, "run_times": {"this_property": ["r²SCAN single point with band energies, 8 runs (13 atoms, 224 k-points): from 22 s (bands at 84 k-points) to 82 s (bands at 320 k-points) on 16 vCPUs, summing to 7.1 min.", "BoltzTraP2, band interpolation and Boltzmann transport, 4 runs (13 atoms, 7 bands): from 16 s (192 irreducible k-points) to 26 s (1,232 irreducible k-points) on 4 vCPUs (AMD EPYC), summing to 84 s.", "Together these used 2.0 vCPU-hours."]}}